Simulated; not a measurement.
{"material": "amorphous Al₀.₉Ta₀.₁O₁.₆ on InAs", "family": "amorphous insulators on silicon, germanium and other cubic channels", "design": {"channel": "InAs", "host": "Al", "guest": "Ta", "share": 0.1, "nitrogen": 0}, "what": "one periodic stack of amorphous Al₀.₉Ta₀.₁O₁.₆ and InAs(001), with two interfaces", "formula": "Al63In48Ta7As40O124", "method": "A stack is periodic, with two abrupt interfaces on InAs(001), and has no native oxide, interlayer, hydrogen or fixed charge. Both of the channel's faces end in In. The insulator has just enough extra anions to take the electrons of the faces' cut bonds. The insulator was melted and quenched between the faces by the learned potential PET-MAD, with every mass set to 25 u, under restraints that keep the channel whole, its back bonds free of anions, the anions apart and the film unpolarised. Then r²SCAN relaxed it for up to about eight steps at one k-point, with the channel's inner planes held, and lined up the two sides by the potentials at their atoms. The insulator's edges are medians over 6 cells of the glass alone, which PET-MAD quenched and r²SCAN relaxed. They are from PBE0 with 1/ε∞ of exact exchange, in one snapshot of PET-MAD's zero-point and 300 K vibrations. The channel's edges are HSE06's at r²SCAN's lattice, with the valence edge raised as spin–orbit coupling raises r²SCAN's. The code is our DFT code, but for the channel's lattice and spin–orbit shift and the glass's ε∞, which are VASP's.", "check_against_measurements": {"summary": "This method failed its check, against internal photoemission from one group on 12 channels and photoemission from seven groups on silicon. Between channels, a change in the insulator's conduction edge over the channel's valence edge was 0.68 eV off (root mean square), where 0.5 was allowed and predicting no change gives 0.70. A change of insulator was 0.69 eV off for electrons, against 0.64, and 0.87 for holes, against 0.92. Without silica, both were about twice as far off as predicting no change. Against internal photoemission, the conduction edges of insulators other than silica lay 0.5 eV too low on silicon, on average, and 0.5 eV too high on germanium. Barriers for holes were 0.7 eV too high on average, and Al₂O₃'s and HfO₂'s on silicon 0.9 to 2.3 eV too high. Nine of the alloy channels weren't compared, SiGe among them. The channel's gap, which the barrier for electrons subtracts, is unchecked, as are the density, the permittivity and the bonds.", "properties": {}}, "caveats": ["The potential feels no long-range field, and it sets where the ions near the interface end up, and so the interface's dipole. Melting eight pairs again in r²SCAN moved their mean barriers by up to 0.7 eV, and the standard errors leave that out.", "A stack has a gap if r²SCAN gives it over 0.3 eV at its one k-point. The others are averaged in, and the mean is unsound if they are the majority.", "By our own rule, a cell is partly crystallised if its cations' strongest Bragg peak is over half a perfect crystal's. Glassy ones have 0.15 to 0.4 of it, and some lie between.", "The hybrid's gaps of these glasses can miss those of real films by about 2 eV either way. Silica's is 9.9 eV against a measured 8.9 (Afanas'ev and Stesmans, 2000)."], "against_photoemission": "This very pair wasn't compared. In the check's Al₂O₃ on InAs, the insulator's conduction edge over the channel's valence edge is 0.26 eV above one group's measured value, and the barrier for holes is 0.80 eV above what follows from that group's gap of the insulator. This design may miss by another amount.", "this_stack": {"electron_barrier_ev": 4.013, "hole_barrier_ev": 2.908, "r2scan_gap_at_one_k_point_ev": 0.95}, "mean_of_all_stacks": {"electron_barrier_ev": 3.912, "hole_barrier_ev": 3.007, "percent_with_a_gap": 100.0}, "partly_crystallised": false, "strongest_bragg_peak_of_the_cations": 0.214, "mean_atom_of_the_channel_faces": {"bonds_to_insulator_anions": 2.312, "bonds_to_insulator_cations": 0.5, "bonds_along_the_face": 0.0, "share_with_under_four_bonds": 0.062}, "largest_force_left_ev_angstrom": 0.108, "quench_ps": 13.8, "structure_from_learned_potential": {"lattice_angstrom": [[12.219, 0.0, 0.0], [0.0, 12.219, 0.0], [0.0, 0.0, 33.321]], "sites_fractional": [["In", 0.0008, 0.9891, 0.4465], ["In", 0.255, 0.2625, 0.4588], ["In", 0.0415, 0.5352, 0.4553], ["In", 0.2661, 0.7542, 0.4522], ["In", 0.4967, 0.984, 0.4552], ["In", 0.7083, 0.1813, 0.4687], ["In", 0.5319, 0.5323, 0.4466], ["In", 0.777, 0.7937, 0.4631], ["As", 0.1239, 0.3753, 0.4123], ["As", 0.3748, 0.1276, 0.4145], ["As", 0.1294, 0.8633, 0.4047], ["As", 0.387, 0.6335, 0.4033], ["As", 0.6395, 0.3631, 0.4203], ["As", 0.8679, 0.1302, 0.4133], ["As", 0.6391, 0.8817, 0.4108], ["As", 0.8804, 0.637, 0.4171], ["In", 0.9975, 0.2517, 0.3664], ["In", 0.2522, 0.004, 0.3662], ["In", 0.9954, 0.7446, 0.3638], ["In", 0.2523, 0.5007, 0.3655], ["In", 0.5035, 0.255, 0.3687], ["In", 0.7557, 0.0068, 0.3641], ["In", 0.5131, 0.7613, 0.3633], ["In", 0.7575, 0.5007, 0.3701], ["As", 0.125, 0.125, 0.3209], ["As", 0.375, 0.375, 0.3209], ["As", 0.125, 0.625, 0.3209], ["As", 0.375, 0.875, 0.3209], ["As", 0.625, 0.125, 0.3209], ["As", 0.875, 0.375, 0.3209], ["As", 0.625, 0.625, 0.3209], ["As", 0.875, 0.875, 0.3209], ["In", 0.0, 0.0, 0.275], ["In", 0.25, 0.25, 0.275], ["In", 0.0, 0.5, 0.275], ["In", 0.25, 0.75, 0.275], ["In", 0.5, 0.0, 0.275], ["In", 0.75, 0.25, 0.275], ["In", 0.5, 0.5, 0.275], ["In", 0.75, 0.75, 0.275], ["As", 0.125, 0.375, 0.2292], ["As", 0.375, 0.125, 0.2292], ["As", 0.125, 0.875, 0.2292], ["As", 0.375, 0.625, 0.2292], ["As", 0.625, 0.375, 0.2292], ["As", 0.875, 0.125, 0.2292], ["As", 0.625, 0.875, 0.2292], ["As", 0.875, 0.625, 0.2292], ["In", 0.0, 0.25, 0.1833], ["In", 0.25, 0.0, 0.1833], ["In", 0.0, 0.75, 0.1833], ["In", 0.25, 0.5, 0.1833], ["In", 0.5, 0.25, 0.1833], ["In", 0.75, 0.0, 0.1833], ["In", 0.5, 0.75, 0.1833], ["In", 0.75, 0.5, 0.1833], ["As", 0.125, 0.125, 0.1375], ["As", 0.375, 0.375, 0.1375], ["As", 0.125, 0.625, 0.1375], ["As", 0.375, 0.875, 0.1375], ["As", 0.625, 0.125, 0.1375], ["As", 0.875, 0.375, 0.1375], ["As", 0.625, 0.625, 0.1375], ["As", 0.875, 0.875, 0.1375], ["In", 0.9968, 0.0047, 0.0941], ["In", 0.2486, 0.2502, 0.0902], ["In", 0.0006, 0.5018, 0.0915], ["In", 0.2537, 0.7489, 0.0917], ["In", 0.4919, 0.0065, 0.0914], ["In", 0.7413, 0.2606, 0.0925], ["In", 0.5022, 0.502, 0.0912], ["In", 0.7454, 0.7549, 0.0933], ["As", 0.1295, 0.3848, 0.0443], ["As", 0.3645, 0.1195, 0.0426], ["As", 0.1364, 0.892, 0.0512], ["As", 0.382, 0.6293, 0.0434], ["As", 0.6335, 0.3897, 0.0428], ["As", 0.8582, 0.1215, 0.0506], ["As", 0.6258, 0.8849, 0.0487], ["As", 0.8714, 0.6307, 0.0487], ["In", 0.9967, 0.2359, 0.0122], ["In", 0.2131, 0.0145, 0.9919], ["In", 0.991, 0.7787, 0.0145], ["In", 0.2927, 0.4763, 0.9984], ["In", 0.503, 0.2498, 0.0064], ["In", 0.7448, 0.0033, 0.9981], ["In", 0.5266, 0.7457, 0.001], ["In", 0.75, 0.5293, 0.9948], ["O", 0.3802, 0.1918, 0.5619], ["Al", 0.3778, 0.6023, 0.9104], ["O", 0.3888, 0.8573, 0.4766], ["O", 0.0441, 0.3487, 0.6434], ["Al", 0.3593, 0.1593, 0.7642], ["O", 0.5676, 0.9055, 0.5119], ["Al", 0.1228, 0.6645, 0.5337], ["Al", 0.392, 0.2642, 0.6837], ["O", 0.6396, 0.1078, 0.6707], ["O", 0.2335, 0.7359, 0.608], ["O", 0.5531, 0.0233, 0.9086], ["O", 0.9476, 0.0133, 0.8958], ["Al", 0.8906, 0.7383, 0.5632], ["O", 0.6864, 0.8048, 0.8866], ["Al", 0.3444, 0.4385, 0.8467], ["O", 0.2681, 0.8333, 0.7323], ["Ta", 0.6164, 0.0279, 0.5477], ["O", 0.2014, 0.7493, 0.8836], ["Al", 0.1764, 0.4562, 0.918], ["O", 0.643, 0.0571, 0.8283], ["O", 0.9647, 0.5416, 0.7276], ["O", 0.0368, 0.4481, 0.7849], ["Al", 0.4246, 0.3455, 0.9194], ["O", 0.5647, 0.1141, 0.4916], ["Al", 0.739, 0.3054, 0.7784], ["O", 0.7661, 0.4227, 0.885], ["Al", 0.253, 0.7062, 0.8356], ["Al", 0.8767, 0.6253, 0.6307], ["O", 0.2238, 0.3553, 0.5866], ["O", 0.1929, 0.2117, 0.5156], ["O", 0.612, 0.4975, 0.6287], ["Al", 0.4989, 0.0638, 0.8247], ["O", 0.3841, 0.0313, 0.8566], ["Al", 0.1535, 0.7826, 0.7562], ["O", 0.3043, 0.957, 0.5389], ["Al", 0.7285, 0.6043, 0.519], ["Al", 0.0958, 0.111, 0.5179], ["O", 0.1541, 0.9878, 0.8531], ["Al", 0.8472, 0.1196, 0.9134], ["O", 0.4327, 0.5674, 0.4983], ["O", 0.8886, 0.9132, 0.4858], ["Al", 0.9284, 0.9233, 0.7614], ["O", 0.2906, 0.3899, 0.8947], ["O", 0.8257, 0.6668, 0.6793], ["O", 0.6456, 0.605, 0.8897], ["O", 0.8093, 0.4962, 0.5061], ["Al", 0.6778, 0.5433, 0.7903], ["O", 0.0105, 0.6653, 0.649], ["Al", 0.5403, 0.0574, 0.7052], ["O", 0.0372, 0.738, 0.5677], ["Ta", 0.9002, 0.4895, 0.8971], ["O", 0.2953, 0.0149, 0.9325], ["O", 0.7863, 0.4518, 0.7814], ["O", 0.6076, 0.8386, 0.955], ["Al", 0.5163, 0.5977, 0.6481], ["O", 0.8999, 0.7799, 0.7437], ["Al", 0.7571, 0.023, 0.6906], ["Al", 0.0783, 0.3667, 0.8259], ["Al", 0.143, 0.0377, 0.7465], ["O", 0.0687, 0.5594, 0.9067], ["O", 0.4688, 0.253, 0.6407], ["O", 0.9308, 0.2018, 0.946], ["Al", 0.5238, 0.3276, 0.8106], ["Al", 0.6, 0.7098, 0.9253], ["O", 0.4372, 0.5977, 0.6923], ["O", 0.0615, 0.8875, 0.6316], ["Al", 0.9606, 0.6729, 0.7035], ["Al", 0.0963, 0.755, 0.6203], ["Al", 0.723, 0.4167, 0.6492], ["Al", 0.4133, 0.0589, 0.9082], ["O", 0.6198, 0.1452, 0.9785], ["O", 0.8711, 0.5974, 0.576], ["Al", 0.0277, 0.9896, 0.5998], ["O", 0.3318, 0.5907, 0.8572], ["Ta", 0.0158, 0.0996, 0.8474], ["O", 0.7478, 0.8908, 0.6682], ["O", 0.9611, 0.1184, 0.5059], ["O", 0.5974, 0.484, 0.8271], ["O", 0.2359, 0.5003, 0.7416], ["Al", 0.7117, 0.1623, 0.6285], ["O", 0.217, 0.4033, 0.8211], ["O", 0.2505, 0.2563, 0.6645], ["Al", 0.5496, 0.6682, 0.7227], ["Al", 0.3488, 0.0547, 0.5748], ["O", 0.4652, 0.973, 0.7868], ["O", 0.1038, 0.9337, 0.9429], ["Al", 0.1693, 0.0119, 0.906], ["O", 0.1671, 0.7832, 0.5061], ["O", 0.1236, 0.1556, 0.9809], ["O", 0.4752, 0.4954, 0.9131], ["O", 0.8487, 0.4812, 0.6394], ["Al", 0.8016, 0.9191, 0.6165], ["O", 0.9663, 0.785, 0.9131], ["Al", 0.9143, 0.4334, 0.756], ["O", 0.7313, 0.6745, 0.8081], ["O", 0.6545, 0.0223, 0.7357], ["O", 0.4689, 0.9306, 0.7053], ["Al", 0.2803, 0.2944, 0.547], ["O", 0.6127, 0.592, 0.5515], ["Al", 0.6559, 0.9241, 0.9171], ["O", 0.1074, 0.3593, 0.9445], ["Al", 0.0745, 0.2242, 0.9369], ["O", 0.0532, 0.1112, 0.6264], ["O", 0.774, 0.9964, 0.9355], ["O", 0.4343, 0.1516, 0.7168], ["Al", 0.3268, 0.504, 0.6986], ["Al", 0.2963, 0.5231, 0.5038], ["O", 0.3064, 0.3803, 0.5032], ["Al", 0.7343, 0.172, 0.8454], ["O", 0.9035, 0.9003, 0.9848], ["Al", 0.7723, 0.7709, 0.7703], ["O", 0.1616, 0.672, 0.7945], ["O", 0.9613, 0.0336, 0.8004], ["O", 0.2792, 0.0565, 0.6194], ["Ta", 0.6083, 0.445, 0.8833], ["O", 0.472, 0.3547, 0.8621], ["Al", 0.9196, 0.1535, 0.7561], ["O", 0.2071, 0.5877, 0.4686], ["O", 0.4281, 0.7462, 0.5491], ["O", 0.0651, 0.2235, 0.8213], ["O", 0.3009, 0.832, 0.8131], ["Ta", 0.1829, 0.1179, 0.6549], ["Al", 0.9214, 0.3623, 0.6189], ["O", 0.2631, 0.0496, 0.7795], ["O", 0.0285, 0.5602, 0.5169], ["O", 0.2521, 0.4833, 0.6568], ["Al", 0.2783, 0.97, 0.8257], ["O", 0.4547, 0.7121, 0.9268], ["O", 0.5953, 0.5466, 0.7465], ["Al", 0.5647, 0.4135, 0.7249], ["Al", 0.72, 0.7592, 0.6836], ["O", 0.4566, 0.1894, 0.8032], ["Al", 0.7414, 0.6878, 0.8624], ["O", 0.7517, 0.0813, 0.5202], ["O", 0.6149, 0.1592, 0.5854], ["O", 0.8658, 0.6206, 0.8717], ["O", 0.4398, 0.5876, 0.6031], ["Al", 0.5953, 0.1789, 0.9275], ["O", 0.1065, 0.0065, 0.5552], ["O", 0.4682, 0.7343, 0.7579], ["O", 0.3935, 0.3561, 0.9733], ["Al", 0.7158, 0.0251, 0.7824], ["O", 0.8668, 0.0308, 0.7282], ["O", 0.0962, 0.6871, 0.724], ["Al", 0.5196, 0.6651, 0.5201], ["O", 0.2024, 0.0315, 0.6987], ["O", 0.9982, 0.3973, 0.8679], ["O", 0.7929, 0.9038, 0.7892], ["O", 0.6735, 0.3891, 0.6949], ["O", 0.9021, 0.9591, 0.5737], ["O", 0.714, 0.1676, 0.8981], ["O", 0.7782, 0.2914, 0.6277], ["Al", 0.2817, 0.3902, 0.7727], ["O", 0.4741, 0.9867, 0.5709], ["O", 0.4075, 0.4166, 0.7963], ["O", 0.4441, 0.1948, 0.9199], ["O", 0.1442, 0.0132, 0.4812], ["Al", 0.1044, 0.5633, 0.7556], ["O", 0.2488, 0.5949, 0.5467], ["O", 0.8781, 0.1699, 0.86], ["Al", 0.914, 0.491, 0.5424], ["Ta", 0.0938, 0.708, 0.9211], ["O", 0.1096, 0.7106, 0.9758], ["O", 0.0768, 0.9076, 0.7585], ["O", 0.1185, 0.1471, 0.8963], ["Ta", 0.4055, 0.868, 0.7507], ["O", 0.2773, 0.2655, 0.75], ["O", 0.6927, 0.9403, 0.5812], ["O", 0.0532, 0.1438, 0.7404], ["O", 0.8133, 0.0594, 0.638], ["O", 0.5117, 0.3708, 0.5643], ["O", 0.5986, 0.3219, 0.763], ["O", 0.2631, 0.5592, 0.9417], ["O", 0.5953, 0.6999, 0.6693], ["O", 0.8008, 0.7318, 0.521], ["O", 0.6739, 0.7526, 0.7339], ["Al", 0.1774, 0.9197, 0.5205], ["Al", 0.4279, 0.8815, 0.53], ["Al", 0.4943, 0.2503, 0.5905], ["O", 0.8737, 0.2944, 0.7493], ["O", 0.6262, 0.6566, 0.481], ["Al", 0.957, 0.917, 0.9358], ["Al", 0.8778, 0.0146, 0.525], ["O", 0.8704, 0.4988, 0.9521], ["O", 0.6683, 0.2902, 0.8296], ["O", 0.426, 0.3919, 0.7073], ["O", 0.936, 0.3732, 0.5676], ["Al", 0.3313, 0.6672, 0.5826], ["O", 0.8339, 0.7754, 0.6093], ["Al", 0.5442, 0.4952, 0.5819], ["O", 0.5906, 0.3316, 0.9248], ["O", 0.6344, 0.6331, 0.971], ["O", 0.7837, 0.156, 0.788], ["Al", 0.1808, 0.3773, 0.6353]]}, "structure_after_r2scan": {"lattice_angstrom": [[12.219, 0.0, 0.0], [0.0, 12.219, 0.0], [0.0, 0.0, 33.321]], "sites_fractional": [["In", 0.9863, 0.9719, 0.4437], ["In", 0.2354, 0.2454, 0.4605], ["In", 0.0274, 0.5202, 0.4551], ["In", 0.2448, 0.7423, 0.4537], ["In", 0.4754, 0.9684, 0.458], ["In", 0.7066, 0.148, 0.4751], ["In", 0.521, 0.5205, 0.4483], ["In", 0.7635, 0.7735, 0.4643], ["As", 0.1168, 0.3658, 0.4118], ["As", 0.3665, 0.1211, 0.4162], ["As", 0.1238, 0.8558, 0.4031], ["As", 0.379, 0.6291, 0.4057], ["As", 0.6343, 0.3535, 0.4227], ["As", 0.858, 0.1226, 0.4149], ["As", 0.6274, 0.8736, 0.4139], ["As", 0.8709, 0.6271, 0.4168], ["In", 0.9904, 0.2443, 0.3664], ["In", 0.2482, 0.9997, 0.3665], ["In", 0.9872, 0.7364, 0.3638], ["In", 0.2478, 0.4958, 0.3664], ["In", 0.4996, 0.2512, 0.3704], ["In", 0.7454, 0.9976, 0.3656], ["In", 0.5061, 0.7544, 0.3645], ["In", 0.7465, 0.4908, 0.371], ["As", 0.125, 0.125, 0.3209], ["As", 0.375, 0.375, 0.3209], ["As", 0.125, 0.625, 0.3209], ["As", 0.375, 0.875, 0.3209], ["As", 0.625, 0.125, 0.3209], ["As", 0.875, 0.375, 0.3209], ["As", 0.625, 0.625, 0.3209], ["As", 0.875, 0.875, 0.3209], ["In", 0.0, 0.0, 0.275], ["In", 0.25, 0.25, 0.275], ["In", 0.0, 0.5, 0.275], ["In", 0.25, 0.75, 0.275], ["In", 0.5, 0.0, 0.275], ["In", 0.75, 0.25, 0.275], ["In", 0.5, 0.5, 0.275], ["In", 0.75, 0.75, 0.275], ["As", 0.125, 0.375, 0.2292], ["As", 0.375, 0.125, 0.2292], ["As", 0.125, 0.875, 0.2292], ["As", 0.375, 0.625, 0.2292], ["As", 0.625, 0.375, 0.2292], ["As", 0.875, 0.125, 0.2292], ["As", 0.625, 0.875, 0.2292], ["As", 0.875, 0.625, 0.2292], ["In", 0.0, 0.25, 0.1833], ["In", 0.25, 0.0, 0.1833], ["In", 0.0, 0.75, 0.1833], ["In", 0.25, 0.5, 0.1833], ["In", 0.5, 0.25, 0.1833], ["In", 0.75, 0.0, 0.1833], ["In", 0.5, 0.75, 0.1833], ["In", 0.75, 0.5, 0.1833], ["As", 0.125, 0.125, 0.1375], ["As", 0.375, 0.375, 0.1375], ["As", 0.125, 0.625, 0.1375], ["As", 0.375, 0.875, 0.1375], ["As", 0.625, 0.125, 0.1375], ["As", 0.875, 0.375, 0.1375], ["As", 0.625, 0.625, 0.1375], ["As", 0.875, 0.875, 0.1375], ["In", 0.992, 0.0108, 0.0916], ["In", 0.2598, 0.2405, 0.0909], ["In", 0.9976, 0.5041, 0.0915], ["In", 0.2551, 0.7456, 0.0911], ["In", 0.4937, 0.004, 0.0898], ["In", 0.7472, 0.2537, 0.0913], ["In", 0.5017, 0.499, 0.091], ["In", 0.749, 0.7524, 0.093], ["As", 0.156, 0.3999, 0.0503], ["As", 0.3548, 0.1021, 0.0405], ["As", 0.1263, 0.8815, 0.0509], ["As", 0.3863, 0.6286, 0.0426], ["As", 0.6218, 0.3729, 0.0433], ["As", 0.8771, 0.1426, 0.0439], ["As", 0.6455, 0.8973, 0.0486], ["As", 0.8603, 0.6181, 0.046], ["In", 0.0403, 0.2626, 0.0126], ["In", 0.1783, 0.9829, 0.9851], ["In", 0.9767, 0.7719, 0.0136], ["In", 0.3061, 0.4716, 0.9963], ["In", 0.4954, 0.2316, 0.0044], ["In", 0.7578, 0.0217, 0.9926], ["In", 0.5463, 0.7435, 0.0098], ["In", 0.7294, 0.508, 0.9948], ["O", 0.3505, 0.1764, 0.5601], ["Al", 0.3439, 0.5684, 0.9067], ["O", 0.3511, 0.8589, 0.4802], ["O", 0.0278, 0.2902, 0.6423], ["Al", 0.3181, 0.1335, 0.7599], ["O", 0.5326, 0.8807, 0.5148], ["Al", 0.0998, 0.6464, 0.5344], ["Al", 0.3614, 0.2387, 0.6794], ["O", 0.6143, 0.0915, 0.6698], ["O", 0.2144, 0.7079, 0.6126], ["O", 0.5193, 0.989, 0.9086], ["O", 0.9115, 0.9715, 0.8864], ["Al", 0.8705, 0.7266, 0.5668], ["O", 0.6528, 0.7689, 0.888], ["Al", 0.308, 0.4033, 0.8464], ["O", 0.2311, 0.8147, 0.727], ["Ta", 0.5878, 0.9991, 0.5495], ["O", 0.1613, 0.7157, 0.8829], ["Al", 0.1412, 0.4167, 0.9222], ["O", 0.602, 0.0228, 0.8212], ["O", 0.9375, 0.5132, 0.7276], ["O", 0.0013, 0.4199, 0.7859], ["Al", 0.3942, 0.3108, 0.9176], ["O", 0.5526, 0.0927, 0.4946], ["Al", 0.7038, 0.2779, 0.7752], ["O", 0.7357, 0.3879, 0.8839], ["Al", 0.2083, 0.6702, 0.8352], ["Al", 0.8532, 0.5964, 0.6311], ["O", 0.199, 0.3484, 0.5861], ["O", 0.1587, 0.1996, 0.5166], ["O", 0.5917, 0.4698, 0.6274], ["Al", 0.4593, 0.0288, 0.8169], ["O", 0.3511, 0.9916, 0.8511], ["Al", 0.1297, 0.7584, 0.7597], ["O", 0.2636, 0.9326, 0.5471], ["Al", 0.7125, 0.5902, 0.5222], ["Al", 0.061, 0.0976, 0.5195], ["O", 0.1193, 0.9645, 0.8477], ["Al", 0.808, 0.075, 0.9039], ["O", 0.4165, 0.5526, 0.4997], ["O", 0.8809, 0.8914, 0.4839], ["Al", 0.896, 0.8945, 0.7574], ["O", 0.2537, 0.3534, 0.8962], ["O", 0.7999, 0.6322, 0.6802], ["O", 0.6182, 0.5681, 0.8928], ["O", 0.7881, 0.4793, 0.508], ["Al", 0.6445, 0.5161, 0.7895], ["O", 0.986, 0.6368, 0.6502], ["Al", 0.507, 0.0398, 0.6996], ["O", 0.0176, 0.7135, 0.5705], ["Ta", 0.8682, 0.4554, 0.8968], ["O", 0.2597, 0.9867, 0.9269], ["O", 0.7518, 0.4233, 0.78], ["O", 0.5629, 0.8092, 0.954], ["Al", 0.4916, 0.5666, 0.6471], ["O", 0.8687, 0.7504, 0.743], ["Al", 0.7201, 0.9932, 0.688], ["Al", 0.0449, 0.3378, 0.8258], ["Al", 0.1078, 0.0107, 0.7381], ["O", 0.0368, 0.5235, 0.9123], ["O", 0.4404, 0.2228, 0.6373], ["O", 0.8812, 0.143, 0.9415], ["Al", 0.4858, 0.294, 0.808], ["Al", 0.561, 0.6776, 0.926], ["O", 0.4091, 0.5674, 0.6905], ["O", 0.0347, 0.8565, 0.6337], ["Al", 0.9357, 0.6459, 0.704], ["Al", 0.0763, 0.7258, 0.623], ["Al", 0.7025, 0.3896, 0.649], ["Al", 0.3808, 0.0246, 0.903], ["O", 0.6057, 0.1231, 0.9747], ["O", 0.8513, 0.5774, 0.5763], ["Al", 0.9961, 0.9549, 0.6014], ["O", 0.2918, 0.5555, 0.8556], ["Ta", 0.9808, 0.07, 0.8417], ["O", 0.7132, 0.859, 0.6689], ["O", 0.9241, 0.1028, 0.5101], ["O", 0.5649, 0.459, 0.8269], ["O", 0.2052, 0.4748, 0.7417], ["Al", 0.6879, 0.1358, 0.6266], ["O", 0.183, 0.3703, 0.8209], ["O", 0.2224, 0.2467, 0.6642], ["Al", 0.5205, 0.6388, 0.721], ["Al", 0.3086, 0.0441, 0.578], ["O", 0.4111, 0.9435, 0.7787], ["O", 0.0675, 0.9101, 0.9377], ["Al", 0.1335, 0.9853, 0.9003], ["O", 0.1362, 0.7665, 0.5059], ["O", 0.0917, 0.1265, 0.9791], ["O", 0.4417, 0.461, 0.9115], ["O", 0.8326, 0.4487, 0.6397], ["Al", 0.7648, 0.8832, 0.6172], ["O", 0.9292, 0.7491, 0.9176], ["Al", 0.8823, 0.4064, 0.7556], ["O", 0.7002, 0.6448, 0.809], ["O", 0.6115, 0.988, 0.7318], ["O", 0.4349, 0.9158, 0.6909], ["Al", 0.2499, 0.2795, 0.5474], ["O", 0.5935, 0.5769, 0.5532], ["Al", 0.6224, 0.8897, 0.9173], ["O", 0.0599, 0.3182, 0.9484], ["Al", 0.0194, 0.18, 0.9363], ["O", 0.9943, 0.0799, 0.6262], ["O", 0.7476, 0.9559, 0.9317], ["O", 0.3998, 0.1292, 0.714], ["Al", 0.2941, 0.4789, 0.6979], ["Al", 0.2788, 0.5088, 0.504], ["O", 0.2834, 0.365, 0.5043], ["Al", 0.6938, 0.1382, 0.8391], ["O", 0.8867, 0.8914, 0.984], ["Al", 0.743, 0.7408, 0.7708], ["O", 0.1188, 0.6328, 0.796], ["O", 0.9289, 0.0156, 0.792], ["O", 0.2114, 0.0741, 0.614], ["Ta", 0.5765, 0.412, 0.8814], ["O", 0.4359, 0.3217, 0.8604], ["Al", 0.8869, 0.1254, 0.7508], ["O", 0.192, 0.5736, 0.4681], ["O", 0.4018, 0.7288, 0.5509], ["O", 0.0292, 0.1968, 0.8179], ["O", 0.2327, 0.798, 0.8074], ["Ta", 0.1182, 0.1242, 0.655], ["Al", 0.9004, 0.3271, 0.6185], ["O", 0.219, 0.0267, 0.7746], ["O", 0.0101, 0.5394, 0.517], ["O", 0.2108, 0.4718, 0.6576], ["Al", 0.2394, 0.9397, 0.8182], ["O", 0.4203, 0.6791, 0.9184], ["O", 0.5586, 0.5178, 0.7467], ["Al", 0.5322, 0.3867, 0.7228], ["Al", 0.6948, 0.7252, 0.6837], ["O", 0.4173, 0.1579, 0.7993], ["Al", 0.7092, 0.6532, 0.8638], ["O", 0.7301, 0.0321, 0.5235], ["O", 0.5925, 0.136, 0.5843], ["O", 0.8361, 0.5876, 0.872], ["O", 0.4174, 0.5592, 0.6017], ["Al", 0.5627, 0.1426, 0.9238], ["O", 0.0588, 0.9819, 0.5539], ["O", 0.4338, 0.7194, 0.7493], ["O", 0.3765, 0.3297, 0.9727], ["Al", 0.6826, 0.9951, 0.7764], ["O", 0.8258, 0.0019, 0.7258], ["O", 0.0685, 0.6639, 0.7262], ["Al", 0.5009, 0.6534, 0.5222], ["O", 0.173, 0.0236, 0.6914], ["O", 0.9721, 0.3636, 0.87], ["O", 0.7616, 0.8768, 0.7871], ["O", 0.6462, 0.3661, 0.6943], ["O", 0.8724, 0.9044, 0.5736], ["O", 0.6745, 0.1239, 0.8914], ["O", 0.7589, 0.2623, 0.6279], ["Al", 0.2462, 0.3629, 0.7721], ["O", 0.438, 0.978, 0.5719], ["O", 0.3726, 0.3857, 0.7955], ["O", 0.4111, 0.1599, 0.9174], ["O", 0.1176, 0.0028, 0.4831], ["Al", 0.072, 0.5372, 0.7561], ["O", 0.2271, 0.5797, 0.5464], ["O", 0.8396, 0.1356, 0.8537], ["Al", 0.8959, 0.4718, 0.543], ["Ta", 0.0603, 0.6754, 0.9225], ["O", 0.0925, 0.693, 0.9758], ["O", 0.0442, 0.8824, 0.7543], ["O", 0.0733, 0.1177, 0.8938], ["Ta", 0.3735, 0.8501, 0.7357], ["O", 0.2355, 0.2404, 0.7493], ["O", 0.6527, 0.9064, 0.5846], ["O", 0.0143, 0.1154, 0.7272], ["O", 0.7785, 0.0243, 0.6358], ["O", 0.4977, 0.3471, 0.5624], ["O", 0.5628, 0.2937, 0.7607], ["O", 0.235, 0.5242, 0.9417], ["O", 0.5696, 0.6684, 0.6687], ["O", 0.7839, 0.7179, 0.5235], ["O", 0.6465, 0.7169, 0.7342], ["Al", 0.1447, 0.903, 0.5212], ["Al", 0.391, 0.8673, 0.5339], ["Al", 0.4704, 0.2267, 0.5872], ["O", 0.8426, 0.2673, 0.7478], ["O", 0.6101, 0.6451, 0.4836], ["Al", 0.9197, 0.89, 0.9316], ["Al", 0.8631, 0.9795, 0.5264], ["O", 0.8423, 0.4648, 0.9519], ["O", 0.6294, 0.2613, 0.8276], ["O", 0.3945, 0.3648, 0.7044], ["O", 0.9207, 0.3536, 0.5685], ["Al", 0.3089, 0.6449, 0.5838], ["O", 0.8017, 0.7413, 0.613], ["Al", 0.526, 0.4722, 0.5801], ["O", 0.559, 0.2953, 0.922], ["O", 0.6119, 0.6142, 0.9736], ["O", 0.7424, 0.129, 0.7833], ["Al", 0.1588, 0.3577, 0.6352]]}, "definitions": "The barrier for holes is the channel's valence edge less the insulator's, and that for electrons is the insulator's conduction edge less the channel's. By our own rule, the glass's valence edge passes over one filled level for every 20 anions, which in oxides usually puts it 0.2 to 0.7 eV under the highest, and with nitrogen can put it further. Its conduction edge passes over up to as many empty levels that are spread over fewer than ten atoms.", "run_times": ["r²SCAN and HSE06 on the channel's crystal in our DFT code (8 atoms): 52 s on 16 vCPUs (AMD EPYC).", "melt, quench and vibrations of the glass with PET-MAD, 6 runs (120 atoms): 1,662 to 2,682 s each on 4 vCPUs (AMD EPYC).", "r²SCAN relaxation of the glass in our DFT code, 6 runs (120 atoms): 97 to 299 s each on 16 vCPUs (AMD EPYC, Intel Xeon).", "levels of the glass in our DFT code, once with HSE06 and twice with dielectric-dependent PBE0, 6 runs (120 atoms): 149 to 371 s each on 16 vCPUs (AMD EPYC, Intel Xeon).", "melt and quench of the insulator on the channel with PET-MAD, 10 runs (282 atoms): 761 to 1,756 s each on 16 vCPUs (AMD EPYC, Intel Xeon).", "r²SCAN relaxation of the stack in our DFT code, 10 runs (282 atoms): 248 to 1,060 s each on 16 vCPUs (AMD EPYC, Intel Xeon)."]}